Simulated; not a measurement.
{"material": "amorphous Al₄₃Na₂₉Si₂₈ oxide", "nominal_atomic_percent": {"Al": 18.3, "Na": 12.34, "O": 57.45, "Si": 11.91}, "how_its_cells_were_made": "The learned potential PET-MAD-S 1.6 cooled 6 melts of about 100 atoms (starting temperature 3700 to 4300 K) at 81 to 94 K/ps, with its pressure corrected to DFT's, to 45% of their starting temperature, and then to 300 K in a few ps. VASP, in r²SCAN+rVV10 without spin, then relaxed each glass's atoms and volume at 0 K. Springs kept the hot anions from pairing. So fast a quench leaves more disorder than a real glass has, and the composition may really crystallise or unmix.", "cell": "Number 3 of 6. One cell's values scatter about the glass's.", "atoms_in_the_cell": {"Al": 18, "Na": 12, "O": 57, "Si": 12}, "structure": {"method": "A learned potential's quench, last relaxed in r²SCAN+rVV10 by our DFT code.", "cubic_cell_side_angstrom": 10.928, "positions_angstrom": {"Al": [[0.65, 8.83, 3.04], [6.54, 6.4, 5.2], [1.42, 6.47, 3.31], [6.74, 1.5, 4.69], [4.26, 5.11, 4.24], [0.89, 9.55, 7.93], [7.3, 8.29, 1.79], [2.51, 7.27, 0.6], [2.59, 2.03, 10.86], [4.49, 5.5, 7.47], [7.01, 3.97, 7.1], [6.85, 5.28, 2.16], [9.28, 5.17, 5.2], [2.02, 6.82, 8.64], [4.24, 4.48, 1.06], [4.1, 2.47, 3.55], [9.42, 0.05, 9.32], [0.2, 7.43, 6.09]], "Na": [[5.97, 1.6, 1.2], [0.97, 9.86, 0.03], [8.8, 8.08, 8.98], [6.0, 9.52, 7.15], [6.98, 1.0, 7.73], [0.8, 5.01, 10.72], [5.03, 2.96, 9.17], [5.73, 6.58, 9.95], [1.1, 3.42, 3.0], [4.13, 9.1, 9.11], [9.18, 10.78, 2.23], [0.12, 1.47, 6.33]], "O": [[1.35, 3.47, 6.31], [8.11, 6.65, 1.88], [0.78, 7.78, 4.47], [10.17, 0.73, 0.06], [8.28, 1.58, 3.75], [1.42, 7.35, 10.17], [3.61, 3.98, 7.55], [5.99, 4.97, 8.13], [3.85, 10.08, 2.47], [6.35, 8.78, 9.25], [2.61, 1.79, 9.15], [9.73, 3.7, 4.37], [7.84, 3.91, 2.49], [7.77, 3.11, 8.47], [4.89, 5.9, 5.8], [6.58, 10.77, 5.3], [0.07, 10.16, 6.49], [6.68, 2.63, 6.03], [9.63, 7.98, 6.78], [10.85, 5.82, 2.53], [3.56, 8.62, 0.26], [5.61, 10.32, 0.43], [7.95, 8.98, 0.34], [3.74, 6.75, 8.43], [4.81, 0.46, 8.27], [3.76, 3.38, 5.05], [2.59, 5.6, 4.11], [2.5, 0.47, 0.72], [1.31, 7.87, 7.39], [10.0, 8.36, 2.42], [1.23, 5.28, 8.36], [5.84, 5.12, 0.77], [4.23, 4.03, 2.76], [10.62, 9.67, 9.19], [7.73, 5.25, 6.03], [5.99, 5.75, 3.64], [8.93, 9.75, 5.01], [4.05, 2.92, 0.3], [1.09, 2.8, 0.48], [1.13, 10.43, 2.74], [6.76, 8.14, 5.34], [9.0, 6.57, 4.23], [2.95, 5.61, 0.77], [5.58, 8.04, 1.72], [8.52, 10.22, 7.66], [9.89, 1.48, 8.38], [10.01, 2.5, 2.02], [10.04, 3.92, 7.67], [2.42, 10.27, 8.21], [1.78, 7.76, 2.14], [2.68, 1.56, 3.14], [7.7, 0.22, 9.92], [5.57, 1.66, 3.43], [9.73, 3.3, 10.32], [2.91, 1.46, 6.64], [10.84, 5.65, 6.04], [7.4, 9.46, 3.04]], "Si": [[4.64, 9.27, 1.28], [9.32, 2.93, 8.76], [6.87, 9.82, 10.35], [3.25, 0.74, 8.11], [9.55, 6.82, 2.73], [2.96, 3.06, 6.43], [9.46, 9.59, 6.53], [0.49, 4.57, 7.16], [2.56, 0.17, 2.3], [10.48, 2.25, 0.45], [8.9, 2.94, 3.17], [7.35, 9.5, 4.64]]}}, "density": {"method": "The volume that VASP's r²SCAN+rVV10 gave after the learned potential's quench.", "known_error": "It was 4% from the measured density (root mean square) in 45 oxide glasses and dense films.", "g_per_cm3": 2.56}, "thermal_conductivity": {"method": "Calculated by the harmonic theory of Allen and Feldman, in r²SCAN+rVV10 without spin, by our plane-wave PAW DFT code. That relaxed the cell's atoms again at its volume, to 0.003 eV/Å, and found its force constants by perturbation theory, at 500 eV and Γ. They were interpolated to 4×4×4 wavevectors, with the long-ranged forces of the Born charges. A mode's diffusivity sums its couplings to the others by the heat flux, and we gave that sum's delta function a Gaussian's standard deviation of 1.3 meV, which is four spacings of the lower half of the modes. The modes have Bose–Einstein statistics, and the structure is frozen at every temperature. Anharmonicity, the long free paths of sound waves, any electrons' heat and a film's interfaces are left out.", "known_error": "It usually reads low, and it failed its check on films. For about 55 bulk oxide glasses at room temperature, it gave a median 0.8 of the measured value, and 0.65 to 1.1 for eight in ten. About a quarter of those were measured as diffusivities, which we multiplied by our own heat capacities. For 19 oxide and nitride films the median was 0.8 too, but that range was 0.5 to 1.6, and it predicted the changes between one laboratory's films no better than assuming none. In–Zn and In–Ga–Zn oxides read 0.45 to 0.75, and no oxide of Hf or Zr could be checked. Other temperatures are nearly unchecked, and the cold values can be much lower still, as Si₃N₄'s was at 100 K.", "at_300_k_w_per_m_k": 0.943, "along_x_y_and_z_at_300_k_w_per_m_k": [0.987, 0.965, 0.875], "by_temperature_w_per_m_k": {"100 K": 0.467, "150 K": 0.657, "200 K": 0.786, "250 K": 0.876, "300 K": 0.943, "400 K": 1.03, "500 K": 1.08, "600 K": 1.11}}, "dielectric_response": {"method": "Perturbation theory in r²SCAN+rVV10 by our DFT code, on a shifted 2×2×2 mesh, with the ions' part from the harmonic modes at Γ. One soft mode can dominate that part in a cell.", "known_error": "These weren't themselves checked against measurements. In 356 oxide cells both constants were a median 2% above those of a method in VASP, whose static constant erred by about 25% against measured oxides. That one was 1.6 to 1.8 times too high for five of nine films with much La or Zr, and only 0.4 to 0.6 of the four highest measured constants, those of Nb₂O₅, SrTa₂O₆, LaLuO₃ and a bismuth borate.", "electronic_dielectric_constant": 2.36, "static_dielectric_constant": 7.15, "mean_born_charges_e": {"Al": 2.56, "Na": 1.09, "O": -1.67, "Si": 3.0}}, "run_times": ["r²SCAN+rVV10 relaxation, perturbation theory with a field and Allen–Feldman sums in our DFT code (99 atoms): 376 s on 16 vCPUs (AMD EPYC)."]}